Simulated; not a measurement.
{"formula": "Ba2Mn2O5", "space_group": "Pbam", "property": "electronic permittivity and Born charges", "method": {"name": "HSE06 perturbation theory, with the ions held, on the structure from r²SCAN+U (U = 1.7 eV on Mn), in its magnetic order", "program": "dft", "known_error": "In our tests of HSE06 on 15 magnetic insulators, beside four in which it gave no value or didn't finish, the electronic permittivity was typically 6% from the measured one, and no crystal's mean error was much over 10%, except in two compounds of Eu, whose values were 20 and 51% too high."}, "notes": ["The indices and the reflectance, at normal incidence, hold well below the gap and above the vibrations, and the polarisability is by Clausius and Mossotti's relation. A single permittivity is a mean over directions, and the single index and the reflectance follow from the mean electronic permittivity. The principal indices are listed lowest first, and the birefringence is their spread.", "Tensors have x along a and y in the plane of a and b, and a Born tensor is that of the atom at its site's listed position, with a row for each direction of the field. An element's sites are numbered in the structure's order.", "The structure's stability wasn't tested in HSE06.", "The remaining notes are on the crystal's structure and ground state.", "In our tests on oxides, the gap in r²SCAN with a U missed measured ones by 0.5 eV on average, and was about as often too wide as too narrow.", "r²SCAN+U can choose the wrong magnetic order, or give one to a crystal that really has none."], "caution": "The crystal's structure or ground state is in some doubt; see the notes after the results.", "values": {"electronic_permittivity": 4.99, "refractive_index": 2.23, "principal_refractive_indices": [2.22, 2.228, 2.252], "birefringence": 0.032, "reflectance_below_the_gap": 0.146, "electronic_polarisability_Å3_per_formula_unit": 17.3, "electronic_permittivity_tensor": [[4.93, 0, 0], [0, 4.96, 0], [0, 0, 5.07]], "born_charges_e": [{"site": "Ba", "mean": 2.74, "tensor": [[2.85, 0.66, 0], [0.17, 2.84, 0], [0, 0, 2.52]]}, {"site": "Mn", "mean": 3.63, "tensor": [[3.1, -1.01, 0], [-1.4, 3.25, 0], [0, 0, 4.53]]}, {"site": "O1", "mean": -2.87, "tensor": [[-2.97, 1.11, 0], [1.78, -3.82, 0], [0, 0, -1.82]]}, {"site": "O2", "mean": -2.6, "tensor": [[-1.67, 0.18, 0], [0.07, -1.84, 0], [0, 0, -4.29]]}, {"site": "O3", "mean": -2.33, "tensor": [[-2.8, -0.76, 0], [-0.65, -2.34, 0], [0, 0, -1.85]]}]}, "structure": {"cell": {"a": 5.757, "b": 11.357, "c": 3.884}, "sites": [["Ba", "4g", 0.2431, 0.1316, 0], ["Mn", "4h", 0.2288, 0.872, 0.5], ["O", "2b", 0, 0, 0.5], ["O", "4g", 0.2373, 0.3887, 0], ["O", "4h", 0.0193, 0.2642, 0.5]], "relaxed_in": "r²SCAN+U (U = 1.7 eV on Mn)", "starting_structure": "a guess, made by putting other elements into another crystal's structure, and relaxing or resizing it with learned potentials"}, "ground_state": {"method": "r²SCAN+U", "program": "dft", "energy_above_hull_meV_per_atom": 22, "magnetic_order": "antiferromagnetic"}, "notes_on_the_results": {"notes": ["The remaining notes are on the crystal's structure and ground state.", "The crystal lies 22 meV per atom above another structure of this formula, one from our own calculations in space group Ama2.", "In rougher runs, whose k-points may differ, another magnetic order lies only 1.4 meV per Mn below the one that is given, and has a gap in r²SCAN+U that is about 1.0 eV narrower."]}, "run_times": {"this_property": ["HSE06 single point (36 atoms, 12 k-points, spin-polarised): 8.5 min on 16 vCPUs (AMD EPYC).", "HSE06 DFPT permittivity and Born charges with their ground state (36 atoms, 12 k-points, spin-polarised): 59 min on 32 vCPUs (AMD EPYC).", "Together these used 34 vCPU-hours."]}}